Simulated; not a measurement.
{"property": "migration barrier of a dopant or an impurity", "host": "Si", "host_structure": "diamond-cubic", "guest": "Cu", "defect": "interstitial Cu", "charge": 1, "unpaired_electrons": 0, "choice_of_charge": "A rough first look in r²SCAN tried the charges +2, +1 and 0, and set aside +2, for which it had no lowest form that held its carriers. This one was taken as the lowest of the rest over part of the gap. It needn't be the stable one at a given Fermi level.", "definition": "The highest point of the lowest path that was found on which the guest can travel without end in at least one direction, counted from the defect's lowest form (a form is a relaxed local minimum), at a fixed charge and spin. As for diffusion in equilibrium, the path needn't pass through that form, though a guest that starts there has to get out of it first. The guest may take a host atom's site while that atom stays beside it (within 3.3 Å for the lowest form, unless the path has a lower one, and about 4.7 Å on the way, or 0.3 Å more in the larger cell). It leaves out the energy to form the defect, and any trapping at others.", "method": "Plane-wave PAW DFT in our DFT code, on the host's r²SCAN lattice, with the supercell fixed and all atoms free. Forms were relaxed from many starts and joined by climbing-image elastic bands, in r²SCAN at 420 eV, in 64 sites with 2×2×2 k-points. The search then went on from its low forms and hops in 216 sites with one mean-value k-point. In all it took 32 relaxations and 9 bands in r²SCAN. r²SCAN's barrier is from single points on the deciding structures, at 520 eV with 2×2×2 k-points. HSE06's adds to each of those the change from r²SCAN to HSE06 in the 64-site cell, where both relaxed the forms and the bands. HSE06 had no search of its own. The barrier has no spin polarisation. Single points at 420 eV, with the searches' k-points, then tested the lowest form and the highest saddle against r²SCAN's triplet and, if that lay under 2.5 eV above, against a start with opposite spins. Warnings about magnetism can come from those. A charged cell has a uniform background, and no correction, which would nearly cancel in a barrier. There is no zero-point, thermal, spin–orbit or added dispersion term.", "known_errors": "Against measured barriers of interstitials, r²SCAN missed 13 in covalent semiconductors, mostly silicon, by 0.11 eV on average (at worst 0.75 too low); 5 of H, Li and He in TiO₂, SnO₂ and In₂O₃ by 0.42 eV on average (at worst 1.15 too low); and 10 loosely measured ones, most in nitrides, by 0.43 eV on average (at worst 1.15 too low). HSE06 did about as well. None was of a halogen or in HfO₂, ZrO₂ or Al₂O₃, and a measured barrier can include trapping or be along a harder direction. The search can miss a lower form or path. A second one, with other random starts and twice the effort, moved 3 of 97 barriers by over 0.1 eV. VASP, on the same structures, came within 0.02 eV of 18 r²SCAN barriers of closed-shell defects in hosts with a gap, on average, and 0.11 at worst.", "migration_barrier_eV": {"r2SCAN": 0.07, "HSE06": 0.15}, "r2SCAN_barrier_is_for_travel": "in all three dimensions", "directions": {"about": "These are r²SCAN's as relaxed, and those by extent count from form A. Directions and planes are in the conventional cell, and stand for their equivalents, which together may span more dimensions than one path does. All but the lowest had a lighter search, and so are upper bounds.", "r2SCAN_barriers_by_extent_of_travel_eV": {"in all three dimensions": 0.06}}, "path": {"about": "Structures and energies here are r²SCAN's as relaxed, before the final single points, and energies count from form A. A letter stands for all of a form's copies by symmetry, and a hop may be taken either way. Up to five of the lowest forms are listed, with those on the path. Other atoms than those named may lie well off their sites.", "forms": {"A": {"r2SCAN_energy_eV": 0.0, "is": "Cu between the sites. Nearest to the guest are 4 Si at 2.42 to 2.43 Å and 6 Si at 2.73 to 2.75 Å."}}, "hops": [{"hop": 1, "between": ["A", "A"], "largest_moves": "Cu by 2.4 Å", "r2SCAN_energies_along_it_eV": [0.0, 0.05, 0.06, 0.05, 0.03, 0.0], "is_the_highest": true}], "a_sequence_of_hops_that_repeats": [1], "at_the_highest_saddle": "Nearest to the guest are 6 Si at 2.35 to 2.36 Å."}, "r2SCAN_as_relaxed_by_sites_in_the_supercell_eV": {"64": 0.06, "216": 0.06, "64, for the larger cell's form and saddle": 0.06}, "structures": {"about": "The cells are the host's r²SCAN ones. The atoms are those within 4.5 Å of the guest, in Å from it, as r²SCAN relaxed them. The saddle needn't lie beside the lowest form.", "space_group": "Fd-3m (227)", "conventional_cell_ang": [[5.444, 0.0, 0.0], [0.0, 5.444, 0.0], [0.0, 0.0, 5.444]], "supercell_ang": [[0.0, -16.332, 0.0], [-16.332, 0.0, 0.0], [0.0, 0.0, -16.332]], "lowest_form": ["Cu 0.00 0.00 0.00", "Si -1.40 1.40 -1.40", "Si -1.39 -1.41 1.41", "Si 1.41 -1.41 -1.39", "Si 1.41 1.39 1.41", "Si 0.01 2.73 0.01", "Si 0.01 -0.01 -2.73", "Si -2.73 -0.01 0.01", "Si 2.75 -0.01 0.01", "Si 0.01 -0.01 2.75", "Si 0.01 -2.75 0.01"], "highest_saddle": ["Cu 0.00 0.00 0.00", "Si -0.71 2.13 0.71", "Si -0.71 -0.71 -2.13", "Si 0.71 -2.13 -0.71", "Si 0.71 0.71 2.13", "Si -2.13 0.71 -0.71", "Si 2.13 -0.71 0.71", "Si 2.03 2.03 -2.03", "Si -2.03 -2.03 2.03", "Si 0.68 0.68 -3.43", "Si 0.68 3.43 -0.68", "Si 3.43 0.68 -0.68", "Si -3.43 -0.68 0.68", "Si -0.68 -3.43 0.69", "Si -0.68 -0.69 3.43"]}, "warnings_in_any_run_including_those_set_aside": {"cutoff_below_recommended": "The cutoff of 420 eV is below the recommended 500 eV.", "lost_moment": "An atom or the cell lost its initial magnetic moment."}, "run_times": ["a first look at one charge, with several r²SCAN relaxations side by side, in our DFT code (65 atoms): 277 s on 16 vCPUs (AMD EPYC).", "a stretch of the search, which is many r²SCAN relaxations and elastic bands, in our DFT code, 2 runs (65 to 217 atoms): 841 to 1,411 s each on 16 vCPUs (AMD EPYC).", "r²SCAN single point, in our DFT code, 2 runs (65 atoms): 27 to 29 s each on 16 vCPUs (AMD EPYC).", "r²SCAN single point, at the higher cutoff and on the finer mesh, in our DFT code, 2 runs (217 atoms): 142 to 234 s each on 16 vCPUs (AMD EPYC).", "relaxations in r²SCAN and then in HSE06, in our DFT code (65 atoms): 94 s on 16 vCPUs (AMD EPYC).", "elastic bands in r²SCAN and then in HSE06, with their ends' relaxations, in our DFT code (65 atoms): 505 s on 16 vCPUs (AMD EPYC).", "HSE06 single point, in our DFT code (65 atoms): 103 s on 16 vCPUs (AMD EPYC).", "r²SCAN single points that test a closed shell against spin-polarised states, in our DFT code (217 atoms): 432 s on 16 vCPUs (AMD EPYC).", "r²SCAN and HSE06 single points that test a closed shell against spin-polarised states, in our DFT code, 2 runs (65 atoms): 522 to 587 s each on 16 vCPUs (AMD EPYC)."]}